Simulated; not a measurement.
{"formula": "LiCoTiSe3", "space_group": "P2_1/m", "property": "refractive index and optical absorption", "method": {"name": "r²SCAN by independent particles, moved to HSE06's gap, without excitons, local fields, phonons or spin–orbit coupling", "program": "dft", "known_error": "We have no test on magnets, and in our tests on 54 other crystals with direct gaps over 1.2 eV, it missed the refractive index measured below the gap by 3% on average."}, "notes": ["HSE06 can open a false gap in a magnetic chalcogenide, pnictide or intermetallic compound of V, Cr, Fe, Co or Ni that is really a metal, or make a real gap far too wide: in one of our tests three times the measured one.", "The onsets share the error of HSE06's gap. In our tests on 44 magnetic insulators of 3d metals, HSE06 missed the measured gap, mostly an edge of absorption, by 0.7 eV on average, and was usually too wide.", "The remaining notes are on the crystal's structure and ground state.", "r²SCAN's large moments can open a gap in a chalcogenide or pnictide of Fe, Co or Ni that is really a metal, as FeSe is, though a real gap may also be over twice as wide.", "r²SCAN can choose the wrong magnetic order, or give one to a crystal that really has none.", "r²SCAN puts the magnetic metals Cr, Fe and Co too low in energy beside many of their compounds, so this crystal's energy above the hull may be too high."], "caution": "Some of these results are doubtful; see the notes after them.", "structure": {"cell": {"a": 7.515, "b": 3.65, "c": 9.734, "beta": 110.46}, "sites": [["Li", "2e", 0.2083, 0.25, 0.1539], ["Co", "2e", 0.0729, 0.25, 0.6075], ["Ti", "2e", 0.7015, 0.25, 0.1722], ["Se", "2e", 0.063, 0.25, 0.847], ["Se", "2e", 0.562, 0.25, 0.8749], ["Se", "2e", 0.7456, 0.25, 0.4387]], "relaxed_in": "r²SCAN", "starting_structure": "a calculated one from the Alexandria database"}, "values": {"refractive_index_at_long_wavelengths": 3.48, "electronic_permittivity": 12.1, "refractive_index_at_589_nm": 3.37, "refractive_index_at_589_nm_by_polarisation": {"at 31° from a": 2.89, "at 52° from c": 3.71, "along b": 3.52}, "birefringence_at_long_wavelengths": 1.137, "birefringence_at_589_nm": 0.812, "abbe_number": null, "onset_of_direct_absorption_at_1_per_μm_eV": 0.85, "onset_above_band_gap_eV": 0.05, "onset_of_direct_absorption_at_10_per_μm_eV": 1.03, "direct_absorption_at_589_nm_per_μm": 31, "efficiency_of_an_ideal_solar_cell_0.5_μm_thick_by_direct_absorption_percent": 25.0}, "ground_state": {"method": "r²SCAN", "program": "dft", "energy_above_hull_meV_per_atom": 35, "magnetic_order": "antiferromagnetic"}, "notes_on_the_results": {"notes": ["Every transition is moved up by 0.46 eV, which makes the least direct gap 0.85 eV, as in HSE06. The band gap in HSE06 is 0.80 eV, and without phonons nothing is absorbed between the two.", "The transition across r²SCAN's least direct gap is forbidden or nearly so: its Kane energy 2|p|²/m is under 0.01 eV. The first transition at that point whose mean Kane energy is 1 eV or more lies 2.02 eV higher.", "The polarisations' onsets lie close together: their spread, from where one reaches 1 per μm to where all do, is 0.02 eV.", "Up to 8 eV, the mean ε₂, smoothed by 0.1 eV, has peaks of 7.2 at 1.1 eV, 9.1 at 2.2 eV, 9.3 at 2.6 eV and 7.3 at 4.8 eV.", "Light of 589 nm lies above the direct gap, so the index there is the real part of a complex one, which we haven't tested and which can change fast with the wavelength. The mean index rises by 0.1210 from 656 to 486 nm, for an Abbe number of 19.4, which doesn't count, since the crystal absorbs at or near those wavelengths.", "Sunlight (AM1.5G) offers 54.3 mA/cm² above the band gap of 0.80 eV, of which a film 500 nm thick on a mirror, with no reflection at its front, absorbs 52.3. With only the radiative loss of a perfect absorber with that gap, a film's efficiency would be 25.0%. That is as uncertain as the absorption near the edge.", "The shift exceeds the gap that it corrects, so the strength of the absorption near the edge is uncertain. Where that absorption is strong, the index is uncertain too, even at long wavelengths. In a magnet one shift for all transitions is crude, and those within an ion's own shell, which colour many such crystals, are missing.", "The remaining notes are on the crystal's structure and ground state.", "The crystal's relaxation moved far from the starting structure."]}, "run_times": {"this_property": ["HSE06 single point with band energies, 3 runs (24 atoms, 18 k-points, spin-polarised): from 1.9 min (bands at 7 k-points) to 2.9 min (bands at 10 k-points) on 32 vCPUs (Intel Xeon), summing to 7.3 min.", "PBEsol+U single point, 6 runs (24 atoms, 6 k-points, spin-polarised): 23 to 41 s each on 4 vCPUs (Intel Xeon), summing to 3.3 min.", "PBEsol+U search for the lowest filling of the orbitals (24 atoms, 6 k-points, spin-polarised, light settings): 15 min on 4 vCPUs (Intel Xeon).", "r²SCAN single point with independent-particle optics (24 atoms, 96 k-points, 48-point k-mesh for the optics, 295 bands, k·p interpolation between the k-points, spin-polarised): 5.2 min on 16 vCPUs (Intel Xeon).", "r²SCAN single point with independent-particle optics (24 atoms, 96 k-points, 1 k-point for the optics, 70 empty bands, spin-polarised): 46 s on 16 vCPUs (AMD EPYC).", "Together these used 6.7 vCPU-hours."]}}